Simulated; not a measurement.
{"formula": "RbTl(BH4)2", "space_group": "R-3m", "property": "orbital make-up of the electronic states", "method": {"name": "r²SCAN, with Löwdin's projections of the states", "program": "our DFT code", "known_error": "In our tests on 61 crystals, our DFT code and VASP agreed within 0.05 eV on a centre and 1 point on a share nine times in ten, but another choice of orbitals often changes a share by 10 to 60% of itself, and typically moves a centre by 0.1 eV, or by 0.3 for an early metal's d and 0.7 for a metal's p."}, "notes": ["Our DFT code projects the states on free atoms' orbitals, made orthogonal by Löwdin's method, and our own script averages over energy, so counts and shares are approximate.", "A shell's centre is the mean energy of the middle 80% of its filled states, over all its element's atoms, and its marks are the means around their 10% and 90% points. Its count includes its share of the bonds, so a formally empty shell has one too.", "Energies are from the valence-band top, and states are counted down to −12 eV, or −17 for Rb 4p, Tl 6s, Tl 6p and B 2p. A shell may have gaps between its marks, so its centre is a mean and needn't be a level. Weight in a distant band can pull a mark far out, and the centre too.", "The shares of the highest filled and the lowest empty state are means over any states that are degenerate with them. Those within 0.3 eV can differ, since a flatter band nearby can outweigh that state.", "The rest of the states lies in shells that aren't named, such as most elements' outer s, or in no orbital, as between the atoms. Most metals' empty p shells aren't projected on, so their neighbours' counts and shares take in part of that weight.", "These states are calculated without spin–orbit coupling, which would split Rb 4p and Tl 6p.", "The remaining notes are on the crystal's structure and ground state.", "The gap in r²SCAN is typically 20 to 30% too narrow, by our tests.", "With spin–orbit coupling a gap in r²SCAN is usually too narrow, so it needn't be nearer the real one than the gap without."], "structure": {"cell": {"a": 4.903, "c": 23.119}, "sites": [["Rb", "3a", 0, 0, 0], ["Tl", "3b", 0, 0, 0.5], ["B", "6c", 0, 0, 0.2492], ["H", "6c", 0, 0, 0.3023], ["H", "18h", 0.136, 0.864, 0.7687]], "relaxed_in": "r²SCAN", "starting_structure": "a calculated one, made by putting other elements into a structure from the Materials Project or the Crystallography Open Database and relaxing it with the learned potential PET-OMat"}, "values": {"filled_shells": {"Rb 4p": {"electrons_per_atom": 6.0, "centre_eV": -8.82, "lower_mark_eV": -8.9, "upper_mark_eV": -8.3}, "Tl 6s": {"electrons_per_atom": 2.0, "centre_eV": -2.19, "lower_mark_eV": -3.7, "upper_mark_eV": -0.2}, "Tl 6p": {"electrons_per_atom": 0.4, "centre_eV": -2.85, "lower_mark_eV": -7.0, "upper_mark_eV": -1.2}, "B 2p": {"electrons_per_atom": 2.8, "centre_eV": -1.3, "lower_mark_eV": -2.5, "upper_mark_eV": -0.6}, "H 1s": {"electrons_per_atom": 1.0, "centre_eV": -2.53, "lower_mark_eV": -6.7, "upper_mark_eV": -0.7}}, "shares_within_0.3_eV_of_the_valence_band_top_percent": {"Tl 6s": 38, "H 1s": 33, "B 2p": 26, "the rest": 2}, "shares_within_0.3_eV_of_the_conduction_band_bottom_percent": {"Tl 6p": 72, "H 1s": 7, "B 2p": 6, "the rest": 16}, "shares_of_the_highest_filled_state_percent": {"Tl 6s": 40, "H 1s": 32, "B 2p": 26, "the rest": 2}, "shares_of_the_lowest_empty_state_percent": {"Tl 6p": 76, "H 1s": 7, "B 2p": 5, "the rest": 12}}, "ground_state": {"method": "r²SCAN", "program": "our DFT code", "energy_above_hull_meV_per_atom": 6, "magnetic_order": "none"}, "notes_on_the_results": {"notes": ["The highest energy at which Rb 4p holds most of the states is −8.69 eV, and the next band begins 1.40 eV above that."]}, "run_times": {"this_property": ["Our DFT code, r²SCAN single point with density of states (12 atoms, 6×6×6 k-mesh, 13×13×13 k-mesh for the density of states): 13 s on 16 vCPUs (Intel Xeon)."]}}